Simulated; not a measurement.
{"formula": "SrHg2O2Cl2", "space_group": "P2_1/c", "property": "electric field gradients and quadrupole couplings", "method": {"name": "r²SCAN", "program": "dft", "known_error": "These runs use's own PAW data, which differ from the ground state's."}, "notes": ["The gradients are for atoms at rest. Vzz is the tensor's principal value of largest size. A coupling is the size of eQVzz/h, for the isotope's tabulated quadrupole moment Q (Stone, IAEA, INDC(NDS)-0833, 2021). A site's number counts its element's sites in the structure's order.", "Spin–orbit coupling is left out, which can move the gradients at and beside Hg. In our tests it moved some heavy elements' by next to nothing, and Bi's in Bi₂Se₃ by over half.", "The remaining notes are on the crystal's structure and ground state.", "The gap in r²SCAN is typically 20 to 30% too narrow, by our tests."], "caution": "Some of these results are doubtful; see the notes after them.", "structure": {"cell": {"a": 8.297, "b": 7.104, "c": 11.599, "beta": 122.3}, "sites": [["Sr", "4e", 0.1525, 0.1236, 0.3754], ["Hg", "4e", 0.2331, 0.5628, 0.6054], ["Hg", "4e", 0.3968, 0.6695, 0.3657], ["O", "4e", 0.1521, 0.6826, 0.7289], ["O", "4e", 0.3268, 0.0768, 0.9975], ["Cl", "4e", 0.0925, 0.1776, 0.6273], ["Cl", "4e", 0.4572, 0.6028, 0.1136]], "relaxed_in": "r²SCAN", "starting_structure": "a calculated one from the Materials Project"}, "values": {"sites": {"Sr": {"Vzz_1e21_V_per_m2": 4.13, "asymmetry": 0.99, "isotope": "87Sr", "quadrupole_coupling_size_MHz": 30.4, "highest_NQR_line_MHz": 4.65}, "Hg1": {"Vzz_1e21_V_per_m2": -56.6, "asymmetry": 0.31, "Vzz_axis": "towards a neighbouring O", "isotope": "201Hg", "quadrupole_coupling_size_MHz": 529, "highest_NQR_line_MHz": 269}, "Hg2": {"Vzz_1e21_V_per_m2": -52.4, "asymmetry": 0.3, "Vzz_axis": "towards a neighbouring O", "isotope": "201Hg", "quadrupole_coupling_size_MHz": 491, "highest_NQR_line_MHz": 249}, "O1": {"Vzz_1e21_V_per_m2": -12.0, "asymmetry": 0.49, "isotope": "17O", "quadrupole_coupling_size_MHz": 7.46, "highest_NQR_line_MHz": 2.14}, "O2": {"Vzz_1e21_V_per_m2": -11.1, "asymmetry": 0.63, "isotope": "17O", "quadrupole_coupling_size_MHz": 6.84, "highest_NQR_line_MHz": 1.92}, "Cl1": {"Vzz_1e21_V_per_m2": -2.36, "asymmetry": 0.98, "isotope": "35Cl", "quadrupole_coupling_size_MHz": 4.67, "highest_NQR_line_MHz": 2.68}, "Cl2": {"Vzz_1e21_V_per_m2": -1.84, "asymmetry": 0.92, "isotope": "35Cl", "quadrupole_coupling_size_MHz": 3.63, "highest_NQR_line_MHz": 2.05}}}, "ground_state": {"method": "r²SCAN", "program": "dft", "energy_above_hull_meV_per_atom": 0, "magnetic_order": "none"}, "notes_on_the_results": {"notes": ["We haven't compared a gradient at Hg1 and Hg2 with measurement, so the known error doesn't cover it.", "Where the asymmetry is near 1, Vzz's sign and axis say little."]}, "run_times": {"this_property": ["r²SCAN single point with electric field gradients (28 atoms, 72 k-points): 88 s on 4 vCPUs (Intel Xeon)."]}}